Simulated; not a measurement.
{"formula": "Ba7CuFe6F34", "space_group": "C2/m", "property": "a calculation that gave no result", "of": {"calculation": "magnetocrystalline anisotropy", "settings": {"functional": "r2SCAN", "self-consistent": false}}, "method": {"name": "magnetocrystalline anisotropy, for the crystal as relaxed in r²SCAN+U (U = 3 eV on Cu and 2.5 eV on Fe)", "program": "dft"}, "notes": ["The remaining notes are on the crystal's structure and ground state.", "In our tests on five chlorides and bromides, the gap in r²SCAN with a U was up to 1.5 eV too narrow. We have tested no fluoride, whose gap may be several eV too narrow.", "r²SCAN+U can choose the wrong magnetic order, or give one to a crystal that really has none.", "Where Cu is beyond divalent, the gap and the moments can be false: r²SCAN with a U gave both to LaCuO₃, whose films are paramagnetic metals (Wang et al., arXiv:2504.07369, 2025)."], "caution": "The crystal's structure or ground state is in some doubt; see the notes after the results.", "structure": {"cell": {"a": 17.011, "b": 11.371, "c": 7.683, "beta": 101.61}, "sites": [["Ba", "2a", 0, 0, 0], ["Ba", "4i", 0.2641, 0, 0.1308], ["Ba", "8j", 0.1406, 0.2994, 0.3001], ["Cu", "2d", 0, 0.5, 0.5], ["Fe", "4i", 0.1743, 0, 0.5414], ["Fe", "8j", 0.1097, 0.2438, 0.8004], ["F", "4i", 0.1131, 0, 0.303], ["F", "4i", 0.2542, 0, 0.7611], ["F", "4i", 0.441, 0, 0.6788], ["F", "8j", -0.0002, 0.2052, 0.2016], ["F", "8j", 0.0848, 0.3633, 0.6132], ["F", "8j", 0.1087, 0.1238, 0.6118], ["F", "8j", 0.1196, 0.3689, 0.9702], ["F", "8j", 0.1339, 0.1306, 0.9959], ["F", "8j", 0.2219, 0.2603, 0.8046], ["F", "8j", 0.2392, 0.1183, 0.4546]], "relaxed_in": "r²SCAN+U (U = 3 eV on Cu and 2.5 eV on Fe)", "starting_structure": "a measured one from the Crystallography Open Database"}, "ground_state": {"method": "r²SCAN+U", "program": "dft", "energy_above_hull_meV_per_atom": 0, "magnetic_order": "ferrimagnetic", "kind_of_order_is_decided_in_this_method": false}, "notes_on_the_results": {"notes": ["The anisotropy is not settled, since the spins' response to spin–orbit coupling comes out unstable. An unstable response may be the method's fault, or the calculated collinear order may be no minimum.", "The remaining notes are on the crystal's structure and ground state.", "The magnetic order is undecided, since the lowest states are too close to rank with confidence."]}, "run_times": {"this_calculation": ["r²SCAN single point with force-theorem magnetic anisotropy, stopped by an error, 3 runs (48 atoms, 12 k-points, spin-polarised): 2.3 to 3.3 min each on 16 vCPUs (AMD EPYC), summing to 8.1 min."]}}